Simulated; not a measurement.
{"formula": "Rb3Y2SbTe6", "space_group": "C2/m", "property": "relaxed structure and formation energy", "method": {"name": "r²SCAN+rVV10", "program": "dft"}, "notes": ["A learned potential took the relaxation's first steps, and DFT finished it. No distortion of lower symmetry was looked for, except any that an order of spins or orbitals brings, so the crystal may be unstable against one.", "The values with spin–orbit coupling rest on a further run, with no atom moved. All the others leave it out.", "The hull is built from a list of measured and predicted phases of these elements, in the same method. Most of those were relaxed by a learned potential and then loosely by DFT, which in a few left the potential's cell as it was.", "In our tests the cohesive energies of 22 transition metals missed by 0.4 eV per atom on average, and a compound carries its elements' errors in proportion.", "A label such as Rb1 counts that element's sites, in the structure's order.", "The formation energy is relative to bcc Rb, hcp Y (ferromagnetic in r²SCAN+rVV10, unlike the real metal; the moments lower that metal by about 40 meV per Y atom), rhombohedral Sb and trigonal Te.", "Our list of phases has no other structure of this formula, so none was compared.", "The gap in r²SCAN+rVV10 is typically 20 to 30% too narrow, by our tests.", "With spin–orbit coupling a gap in r²SCAN+rVV10 is usually too narrow, so it needn't be nearer the real one than the gap without."], "structure": {"cell": {"a": 7.797, "b": 13.504, "c": 8.804, "beta": 107.17}, "sites": [["Rb", "2a", 0, 0, 0], ["Rb", "4g", 0, 0.3331, 0], ["Y", "4h", 0, 0.1666, 0.5], ["Sb", "2d", 0, 0.5, 0.5], ["Te", "4i", 0.235, 0, 0.7005], ["Te", "8j", 0.2327, 0.3341, 0.7003]], "relaxed_in": "r²SCAN+rVV10", "before_relaxation": {"source": "a calculated one from the Alexandria database", "space_group": "C2/m", "cell": {"a": 7.88, "b": 13.649, "c": 8.918, "beta": 107.14}, "sites": [["Rb", "2a", 0, 0, 0], ["Rb", "4g", 0, 0.3334, 0], ["Y", "4h", 0, 0.1667, 0.5], ["Sb", "2d", 0, 0.5, 0.5], ["Te", "4i", 0.2336, 0, 0.6977], ["Te", "8j", 0.2321, 0.3338, 0.6976]]}}, "values": {"formation_energy_eV_per_atom": -1.307, "energy_above_hull_meV_per_atom": 2, "cohesive_energy_eV_per_atom": 3.72, "band_gap_eV": 2.1, "gap_is_direct": false, "least_direct_gap_eV": 2.23, "density_g_per_cm3": 4.96, "volume_Å3_per_atom": 36.9, "magnetic_order": "none", "formation_energy_with_spin_orbit_eV_per_atom": -1.298, "band_gap_with_spin_orbit_eV": 1.98, "least_direct_gap_with_spin_orbit_eV": 2.05, "dimensions_of_bonding": 3, "is_polar": false, "nearest_neighbours_Å": {"Sb–Te": 3.09, "Y–Te": 3.1, "Rb–Te": 3.62}, "neighbours": {"Rb1": "6 Te (4 at 3.62 and 2 at 3.63 Å) [RbTe₆ octahedron, angles 77 to 103°]", "Rb2": "6 Te (4 at 3.62 and 2 at 3.63 Å) [RbTe₆ octahedron, angles 77 to 103°]", "Y": "6 Te at 3.10 Å [YTe₆ octahedron, angles 86 to 93°]", "Sb": "6 Te at 3.09 Å [SbTe₆ octahedron, angles 87 to 93°]", "Te1": "1 Sb at 3.09 Å, 2 Y at 3.10 Å and 3 Rb (2 at 3.62 and 1 at 3.63 Å)", "Te2": "1 Sb at 3.09 Å, 2 Y at 3.10 Å and 3 Rb (2 at 3.62 and 1 at 3.63 Å)"}, "lowest_mixture_of_other_formulas": [{"formula": "RbYTe2", "space_group": "R-3m", "share_of_atoms": 0.667, "formation_energy_eV_per_atom": -1.66, "structure_is_by_analogy": true}, {"formula": "RbSbTe2", "space_group": "R-3m", "share_of_atoms": 0.333, "formation_energy_eV_per_atom": -0.606, "structure_is_by_analogy": true}], "energy_above_that_mixture_meV_per_atom": 2}, "notes_on_the_results": {"notes": ["Through its 6 Te, Y shares edges with 3 Y and 3 Sb. Through its 6 Te, Sb shares edges with 6 Y. That count leaves out Rb.", "No moments survive from a start with parallel spins.", "The band gap is indirect, from a point near k = (0.22, 0.13, −0.08) to the zone-boundary point k = (0, 1, 0). The least direct gap lies at a point near k = (0, 0.47, 0). Here k is in the reciprocal axes of the conventional cell."], "on_the_method": {"known_error": "On compounds with a large volume per atom in our tests, it missed measured formation enthalpies by 0.06 eV per atom and volumes by 1.7% on average. Its competing phases and elements may have used any of our builds. Put on one zero, their energies agreed within 0.13 meV per atom in nine of ten, but about one magnetic run in fifty ended in another state."}}, "run_times": {"relaxation_and_ground_state": ["The learned potential PET-MAD, first guess at the structure, which DFT may not use (12 atoms): 12 s on 4 vCPUs (AMD EPYC).", "r²SCAN+rVV10 single point, 2 runs (12 atoms): 20 s (18 k-points) and 40 s (3×3×3 k-mesh, spin-polarised) on 4 vCPUs (Intel Xeon).", "r²SCAN+rVV10 relaxation, 2 runs (12 atoms): 8 s (3×3×3 k-mesh, 6 steps) and 8 s (100 k-points, 2 steps) on 16 vCPUs (AMD EPYC).", "r²SCAN+rVV10 single point with band energies, 3 runs (12 atoms, 3×3×3 k-mesh): from 7 s (bands at 24 k-points) to 22 s (bands at 66 k-points) on 16 vCPUs, summing to 38 s.", "r²SCAN+rVV10+SOC single point with band energies, 2 runs (12 atoms, 18 k-points): 12 s (with a search for the band edges over many further k-points) and 23 s (bands at 13 k-points) on 16 vCPUs.", "Together these used 29 vCPU-minutes."]}}